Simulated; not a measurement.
{"formula": "Rb2CrO4", "space_group": "Pnma", "property": "Seebeck coefficient against doping and temperature", "of": {"carriers": "electrons"}, "method": {"name": "Boltzmann equation at a constant relaxation time, on r²SCAN's bands with spin–orbit coupling", "program": "The DFT code and BoltzTraP2 26.3.1", "known_error": "In our only tests with gaps over 1 eV in r²SCAN, on three oxides and TiCoSb, whose gaps reach 2.2 eV, it fell short of all 14 measured coefficients, typically by a third. Our checks add no k-points between the lines that a note describes, so a value can occasionally be off by several times what they show, above all where many bands cross near an edge, as in a supercell."}, "notes": ["Each mass is that of one parabolic band with as many electrons and the same conductivity or Seebeck coefficient.", "The values without an axis are for grains of all orientations side by side.", "While one sign of carrier conducts, the coefficient depends on how the relaxation time changes with energy, and not on its length. The second set of values has scattering in proportion to the density of states, which in doped crystals missed measurements by more, nearly always falling short, and sometimes had the wrong sign.", "Doping only moves the Fermi level in the static crystal's bands, which is crude at 10²¹ per cm³. Phonon drag and polarons are left out, and whether the crystal can be so doped or so heated isn't calculated.", "The remaining notes are on the crystal's structure and ground state.", "In a chromate or an alkali metal's vanadate, the gap in r²SCAN can be too wide, as four were by 15 to 23% in our tests."], "caution": "Some of these results are doubtful; see the notes after them.", "values": {"net_doping_per_cm3": [1e+18, 1e+19, 1e+20, 1e+21], "seebeck_coefficient_microvolt_per_K": {"300 K": [-755, -557, -360, -168], "600 K": [-813, -614, -416, -217], "900 K": [-841, -642, -444, -244]}, "seebeck_coefficient_with_scattering_by_density_of_states_microvolt_per_K": {"300 K": [-680, -482, -287, -112], "600 K": [-772, -573, -375, -179], "900 K": [-812, -613, -415, -216]}, "seebeck_coefficient_by_axis_microvolt_per_K": {"a": {"300 K": [-764, -566, -368, -170], "600 K": [-806, -608, -409, -208], "900 K": [-830, -632, -433, -232]}, "b": {"300 K": [-744, -545, -350, -176], "600 K": [-842, -644, -446, -252], "900 K": [-871, -673, -474, -276]}, "c": {"300 K": [null, null, null, null], "600 K": [null, null, null, null], "900 K": [null, null, null, null]}}, "conductivity_over_relaxation_time_1e18_per_ohm_m_s": {"300 K": [0.0028, 0.028, 0.28, 2.4], "600 K": [0.0015, 0.015, 0.15, 1.3], "900 K": [0.00093, 0.0093, 0.092, 0.86]}, "conductivity_over_relaxation_time_by_axis_1e18_per_ohm_m_s": {"a": {"300 K": [0.0053, 0.053, 0.53, 4.8], "600 K": [0.0028, 0.028, 0.28, 2.5], "900 K": [0.0017, 0.017, 0.17, 1.5]}, "b": {"300 K": [0.0012, 0.012, 0.12, 0.97], "600 K": [0.00072, 0.0072, 0.071, 0.67], "900 K": [0.00052, 0.0052, 0.052, 0.5]}, "c": {"300 K": [null, null, null, null], "600 K": [null, null, null, null], "900 K": [null, null, null, null]}}, "fermi_level_above_the_conduction_band_bottom_eV": {"300 K": [-0.17, -0.11, -0.05, 0.02], "600 K": [-0.4, -0.28, -0.16, -0.04], "900 K": [-0.65, -0.48, -0.3, -0.11]}, "conductivity_mass_in_electron_masses": {"300 K": [10, 10, 10, 12], "600 K": [19, 19, 19, 21], "900 K": [30, 30, 30, 33]}, "seebeck_mass_in_electron_masses": {"300 K": [7.6, 7.6, 7.6, 7.2], "600 K": [5.9, 5.9, 5.9, 5.6], "900 K": [4.9, 4.9, 4.9, 4.6]}, "highest_power_factor_over_relaxation_time_1e10_W_per_m_K2_s": {"300 K": 6.9, "600 K": 6.3, "900 K": 5.1}, "doping_at_that_power_factor_per_cm3": {"300 K": 8e+20, "600 K": 1e+21, "900 K": 1e+21}, "seebeck_coefficient_at_that_power_factor_microvolt_per_K": {"300 K": -186, "600 K": -217, "900 K": -244}, "gap_of_these_bands_eV": 3.42}, "structure": {"cell": {"a": 8.007, "b": 6.042, "c": 10.714}, "sites": [["Rb", "4c", 0.0161, 0.25, 0.1964], ["Rb", "4c", 0.3327, 0.25, 0.9106], ["Cr", "4c", 0.2666, 0.25, 0.5786], ["O", "4c", 0.2053, 0.25, 0.4319], ["O", "4c", 0.471, 0.25, 0.5863], ["O", "8d", 0.1928, 0.0279, 0.6476]], "relaxed_in": "r²SCAN", "starting_structure": "a measured one from the Crystallography Open Database"}, "ground_state": {"method": "r²SCAN", "program": "dft", "energy_above_hull_meV_per_atom": 0, "magnetic_order": "none"}, "notes_on_the_results": {"notes": ["The electrons are so heavy that they may hop rather than move in bands, which the calculation assumes.", "The bands have a gap of 3.42 eV, against a gap of 3.42 eV without spin–orbit coupling.", "Within 0.3 eV of their bottom, the conduction bands have minima at Γ (one valley), at the zone-boundary point k = (0, 0.5, 0.5) (one valley, 0.03 eV higher), at the zone-boundary point k = (0, 0.5, 0) (one valley, shared by 2 bands, 0.10 eV higher), at a point near k = (0.15, 0.28, 0) (2 valleys, 0.16 eV higher) and further off at other points. Here k is in the reciprocal axes of the conventional cell. Valleys with a barrier of under 15 meV between them count as one. Where two bands cross, the interpolation can make the crossing look like a valley.", "The sums count the calculated bands' states within 1.2 eV of the band edges, with BoltzTraP2's limit on the Fermi function's argument (fd._FD_XMAX) set to 60. For the second set, our script finds the mean squared velocity at each energy in bins of 0.005 meV, on up to eight randomly shifted k-meshes.", "BoltzTraP2 interpolated the bands from 84 k-points that symmetry leaves distinct, and misses further points near the edges by about 3 meV. The crystal's lattice planes lie up to 10.7 Å apart, so each k-point near a band edge was put on a line of 12 across the zone, at right angles to those planes. As a check, the sums were repeated with lines of half as many, and with a Fourier series that is smoother from one line to the next, each time with other random shifts. That changes the given tables of Seebeck coefficients and conductivities by 2% or less, with a coefficient's size taken as at least 86 μV/K and at most 500. Any that it changes by over 5%, or doesn't give, is null, as is an axis's coefficient wherever its conductivity is. So is any mass or power factor that rests on one, or itself changes by over 10%, or whose best doping isn't settled.", "The highest power factor is sought among the dopings of 10¹⁷ to 10²¹ per cm³ that give the coefficient the carriers' own sign, and leave the Fermi level within 0.5 eV of the gap. At 600 and 900 K it is still rising at one of those limits."]}, "run_times": {"this_property": ["r²SCAN+SOC single point with band energies, 2 runs (28 atoms, 24 k-points): 34 s (bands at 20 k-points) and 74 s (bands at 24 k-points) on 16 vCPUs (Intel Xeon).", "r²SCAN+SOC single point with band energies (28 atoms, 24 k-points, bands at 66 k-points): 80 s on 16 vCPUs (Intel Xeon).", "BoltzTraP2, band interpolation and Boltzmann transport, 3 runs (28 atoms, 22 bands): from 13 s (47 irreducible k-points) to 18 s (84 irreducible k-points) on 4 vCPUs (Intel Xeon), summing to 45 s.", "BoltzTraP2, band interpolation and search for valleys (28 atoms, 22 bands, 24 irreducible k-points): 2 s on 4 vCPUs (AMD EPYC).", "Together these used 53 vCPU-minutes."]}}